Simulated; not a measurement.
{"formula": "Li2Mo2O5(SeO3)2", "space_group": "Pmn2_1", "property": "a calculation that gave no result", "of": "relaxed structure and ground state", "method": {"name": "optB88-vdW", "program": "VASP 6.6.1", "in_general": "The crystal is relaxed with density functional theory in VASP, a plane-wave PAW code, using optB88-vdW, a nonlocal van der Waals functional, with spin. DFT starts from a learned potential's guess (PET-MAD or PET-OMat) where that lies near the starting structure, and from the starting structure too where the guess goes far. A few collinear magnetic orders are tried wherever a moment survives, and the relaxation keeps the starting symmetry unless such an order lowers it. All this is at 0 K, for perfectly ordered crystals, without zero-point energy, spin–orbit coupling or a Hubbard U. VASP gives the energies, forces and stresses, and our own optimiser moves the atoms and the cell, with the stress corrected for the finite cutoff."}, "notes": ["Its times may leave out other runs that it had begun."], "structure": {"relaxed_in": null, "starting_structure": "a measured one from the Crystallography Open Database", "before_relaxation": {"space_group": "Pmn2_1", "cell": {"a": 8.269, "b": 16.655, "c": 19.232}, "sites": [["Li", "2a", 0, 0.0016, 0], ["Li", "2a", 0, 0.0117, 0.4862], ["Li", "2a", 0, 0.4912, 0.2506], ["Li", "2a", 0, 0.4953, 0.7346], ["Li", "4b", 0.216, 0.3392, 0.4954], ["Li", "4b", 0.223, 0.1666, 0.2443], ["Li", "4b", 0.234, 0.6741, 0.4864], ["Li", "4b", 0.235, 0.838, 0.2448], ["Mo", "4b", 0.2011, 0.8625, 0.5733], ["Mo", "4b", 0.2022, 0.8428, 0.0637], ["Mo", "4b", 0.2037, 0.0024, 0.8477], ["Mo", "4b", 0.2042, 0.6478, 0.8172], ["Mo", "4b", 0.2061, 0.4896, 0.0961], ["Mo", "4b", 0.2066, 0.3508, 0.8149], ["Se", "2a", 0, 0.0107, 0.2245], ["Se", "2a", 0, 0.1726, 0.8814], ["Se", "2a", 0, 0.2366, 0.3904], ["Se", "2a", 0, 0.2642, 0.6385], ["Se", "2a", 0, 0.2661, 0.1167], ["Se", "2a", 0, 0.4655, 0.9284], ["Se", "2a", 0, 0.5183, 0.4701], ["Se", "2a", 0, 0.6584, 0.1257], ["Se", "2a", 0, 0.7058, 0.6767], ["Se", "2a", 0, 0.7807, 0.3693], ["Se", "2a", 0, 0.7983, 0.9206], ["Se", "2a", 0, 0.9834, 0.6806], ["O", "2a", 0, 0.0039, 0.7673], ["O", "2a", 0, 0.0078, 0.8986], ["O", "2a", 0, 0.1024, 0.2551], ["O", "2a", 0, 0.1826, 0.6853], ["O", "2a", 0, 0.2693, 0.8493], ["O", "2a", 0, 0.274, 0.0322], ["O", "2a", 0, 0.3126, 0.4442], ["O", "2a", 0, 0.4021, 0.7925], ["O", "2a", 0, 0.4801, 0.0161], ["O", "2a", 0, 0.4916, 0.1455], ["O", "2a", 0, 0.5989, 0.7867], ["O", "2a", 0, 0.613, 0.4939], ["O", "2a", 0, 0.7242, 0.8604], ["O", "2a", 0, 0.7544, 0.0942], ["O", "2a", 0, 0.7878, 0.6239], ["O", "2a", 0, 0.8003, 0.2857], ["O", "2a", 0, 0.8915, 0.0326], ["O", "2a", 0, 0.9177, 0.5523], ["O", "4b", 0.1546, 0.1971, 0.1355], ["O", "4b", 0.1548, 0.2505, 0.578], ["O", "4b", 0.1555, 0.2572, 0.3317], ["O", "4b", 0.1561, 0.7279, 0.7305], ["O", "4b", 0.1567, 0.4736, 0.5182], ["O", "4b", 0.1572, 0.616, 0.0809], ["O", "4b", 0.157, 0.9625, 0.2691], ["O", "4b", 0.159, 0.4019, 0.92], ["O", "4b", 0.1586, 0.7119, 0.3798], ["O", "4b", 0.1604, 0.1331, 0.8372], ["O", "4b", 0.1613, 0.92, 0.6756], ["O", "4b", 0.162, 0.7701, 0.9706], ["O", "4b", 0.1678, 0.9822, 0.4151], ["O", "4b", 0.1704, 0.0925, 0.5247], ["O", "4b", 0.1696, 0.4099, 0.2693], ["O", "4b", 0.1714, 0.065, 0.0435], ["O", "4b", 0.1712, 0.5716, 0.2944], ["O", "4b", 0.172, 0.4907, 0.6656], ["O", "4b", 0.1996, 0.873, 0.1486], ["O", "4b", 0.2009, 0.7931, 0.5076], ["O", "4b", 0.217, 0.902, 0.8334], ["O", "4b", 0.2223, 0.6094, 0.8992], ["O", "4b", 0.2358, 0.2891, 0.7452], ["O", "4b", 0.2369, 0.3889, 0.0828]]}}, "notes_on_the_results": {"notes": ["It was stopped before it finished."]}, "run_times": {"this_calculation": ["The learned potential PET-MAD, first guess at the structure, which DFT may not use (204 atoms): 54 s on 4 vCPUs (Intel Xeon).", "VASP, optB88-vdW single point, 2 runs (204 atoms): 2.1 h (4 k-points, spin-polarised, light settings) and 5.7 h (8 k-points) on 32 vCPUs (AMD EPYC).", "The learned potential PET-OMat, finite-difference Hessian to precondition DFT's relaxation (204 atoms): 2.9 min on 4 vCPUs (AMD EPYC).", "VASP, optB88-vdW relaxation (204 atoms, 4 k-points, 5 steps): 7.5 h on 32 vCPUs (AMD EPYC).", "VASP, optB88-vdW single point with band energies, unfinished, 2 runs (204 atoms): 10 h (4 k-points) and 10 h (8 k-points) on 32 vCPUs (AMD EPYC).", "Together these used 1128 vCPU-hours."]}}